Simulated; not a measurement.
{"formula": "CsRbCeF6", "space_group": "P-31c", "property": "Bader charges", "method": {"name": "r²SCAN, with Bader's analysis of the density", "program": "our DFT code", "known_error": "In our tests on over 100 crystals, our DFT code's and VASP's mean charges of an element differed by 0.01 e in the median, and by about 0.3 e at most, in perchlorates, where our DFT code's match a calculation with all the electrons."}, "notes": ["A Bader charge is not an oxidation state: in a salt it's usually smaller, and in an alloy it also counts how the atoms share the space.", "Our own script averages the atoms' charges, and gives any maximum of the density on a bond between two like atoms of a non-metal or metalloid to those atoms.", "The remaining notes are on the crystal's structure and ground state.", "The gap of a halide in r²SCAN is typically 25 to 35% too narrow, by our tests."], "structure": {"cell": {"a": 6.956, "c": 10.594}, "sites": [["Cs", "2b", 0, 0, 0], ["Rb", "2c", "1/3", "2/3", 0.25], ["Ce", "2d", "2/3", "1/3", 0.25], ["F", "12i", 0.0674, 0.4065, 0.6404]], "relaxed_in": "r²SCAN", "starting_structure": "a calculated one from the Alexandria database"}, "values": {"mean_charges_e": {"Cs": 0.94, "Rb": 0.92, "Ce": 2.61, "F": -0.75}, "mean_basin_volumes_Å3": {"Cs": 38.1, "Rb": 27.0, "Ce": 16.0, "F": 19.2}}, "ground_state": {"method": "r²SCAN", "program": "our DFT code", "energy_above_hull_meV_per_atom": 58, "magnetic_order": "none"}, "notes_on_the_results": {"notes": ["The basins leave out 12% of the cell, where the density is under 0.001 electrons per bohr³."]}, "run_times": {"this_property": ["Our DFT code, r²SCAN single point with Bader charges (18 atoms, 81 k-points): 60 s on 4 vCPUs (Intel Xeon)."]}}